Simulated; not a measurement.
{"formula": "La2GeAs", "space_group": "Cmcm", "property": "Bader charges", "method": {"name": "r²SCAN+rVV10, with Bader's analysis of the density", "program": "our DFT code", "known_error": "In our tests on over 100 crystals, our DFT code's and VASP's mean charges of an element differed by 0.01 e in the median, and by about 0.3 e at most, in perchlorates, where our DFT code's match a calculation with all the electrons."}, "notes": ["Sites are numbered by element in the order of the structure's list, and are given only where an element's atoms differ by 0.05 e or more.", "A Bader charge is not an oxidation state: in a salt it's usually smaller, and in an alloy it also counts how the atoms share the space.", "Our own script averages the atoms' charges, and gives any maximum of the density on a bond between two like atoms of a non-metal or metalloid to those atoms.", "Electrons between the atoms, as in an electride, count as an atom's unless the density has a maximum there."], "structure": {"cell": {"a": 4.479, "b": 24.125, "c": 4.212}, "sites": [["La", "4c", 0, 0.0654, 0.25], ["La", "4c", 0, 0.3128, 0.25], ["Ge", "4c", 0, 0.4634, 0.25], ["As", "4c", 0, 0.1877, 0.25]], "relaxed_in": "r²SCAN+rVV10", "starting_structure": "a calculated one from the Alexandria database"}, "values": {"mean_charges_e": {"La": 1.49, "Ge": -1.22, "As": -1.76}, "charges_of_unlike_sites_e": {"La1": 1.39, "La2": 1.58}, "mean_basin_volumes_Å3": {"La": 24.3, "Ge": 29.8, "As": 35.3}}, "ground_state": {"method": "r²SCAN+rVV10", "program": "our DFT code", "energy_above_hull_meV_per_atom": 22, "magnetic_order": "none"}, "run_times": {"this_property": ["Our DFT code, r²SCAN+rVV10 single point with Bader charges (8 atoms, 384 k-points): 49 s on 4 vCPUs (AMD EPYC)."]}}